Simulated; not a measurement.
{"formula": "Fe2CrBr8", "space_group": "Cm", "property": "band gap", "method": {"name": "HSE06, without phonons or spin–orbit coupling", "program": "dft", "known_error": "In our tests on 44 magnetic insulators of 3d metals, HSE06 missed the measured gap, mostly an edge of absorption, by 0.7 eV on average, and was usually too wide."}, "notes": ["Whether the gap is direct is judged in the zone of the magnetic cell, which is twice as large as the crystal's primitive cell and folds its bands.", "The remaining notes are on the crystal's structure and ground state.", "r²SCAN+U+rVV10 can choose the wrong magnetic order, or give one to a crystal that really has none.", "With a U, an order of the d orbitals can distort a crystal far more than it really does."], "values": {"band_gap_eV": 1.42, "gap_type": "indirect", "least_direct_gap_eV": 1.5, "sizes_of_the_largest_moments_within_atomic_spheres_μB": {"Fe": 3.88, "Cr": 2.94, "Br": 0.2}}, "structure": {"cell": {"a": 13.525, "b": 7.598, "c": 6.271, "beta": 90.87}, "sites": [["Fe", "2a", 0, 0, 0], ["Fe", "2a", 0.3347, 0, 0.1891], ["Cr", "2a", 0.164, 0, 0.5899], ["Br", "2a", 0.3238, 0, 0.7984], ["Br", "2a", 0.5012, 0, 0.2956], ["Br", "2a", 0.8367, 0, 0.8998], ["Br", "2a", 0.9979, 0, 0.3806], ["Br", "4b", 0.0886, 0.2352, 0.8324], ["Br", "4b", 0.2329, 0.2344, 0.3599]], "relaxed_in": "r²SCAN+U+rVV10 (U = 2.5 eV on Fe and 1 eV on Cr)", "starting_structure": "a calculated one from the Alexandria database"}, "ground_state": {"method": "r²SCAN+U+rVV10", "program": "dft", "energy_above_hull_meV_per_atom": 100, "band_gap_eV": 1.02, "magnetic_order": "antiferromagnetic"}, "notes_on_the_results": {"notes": ["The remaining notes are on the crystal's structure and ground state.", "The crystal's relaxation began in space group C2/m with 11 atoms in the primitive cell, and didn't keep that symmetry."]}, "run_times": {"this_property": ["HSE06 single point with band energies, 2 runs (22 atoms, 18 k-points, bands at 7 k-points, spin-polarised): 56 to 98 s each on 32 vCPUs (Intel Xeon).", "PBEsol+U single point, 2 runs (22 atoms, 4 k-points, spin-polarised): 20 to 23 s each on 4 vCPUs (Intel Xeon).", "PBEsol+U search for the lowest filling of the orbitals (22 atoms, 4 k-points, spin-polarised, light settings): 84 s on 4 vCPUs (Intel Xeon).", "Together these used 91 vCPU-minutes."]}}